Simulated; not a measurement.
{"formula": "PbZrO3", "space_group": "R-3", "property": "band gap", "method": {"name": "HSE06, without phonons or spin–orbit coupling, but for the values that name the coupling", "program": "dft", "known_error": "In our tests on 56 compounds of Tl, Pb or Bi, HSE06 without spin–orbit coupling missed the measured gap by 0.5 eV on average, and was usually too wide."}, "notes": ["HSE06's band edges were sought on its k-mesh, at points where the ground state's bands lie at or near their edges, and where its own levels pointed to a narrower gap. So a place that symmetry doesn't fix is usually taken from those bands, and is only rough.", "The change that spin–orbit coupling makes to the gap is from HSE06 made self-consistent with it.", "In our tests on 16 gaps under 4 eV, HSE06 with the coupling was 0.2 eV narrower than measured on average, and it can be 1 eV narrower in an ionic crystal.", "Coordinates of k are in the reciprocal axes of the conventional cell."], "caution": "The crystal's structure or ground state is in some doubt; see the notes after the results.", "values": {"band_gap_eV": 3.87, "gap_type": "indirect", "valence_top_at": "Γ", "conduction_bottom_at": "near k = (0.56, −0.25, 0.17)", "least_direct_gap_eV": 4.64, "least_direct_gap_at": "Γ", "band_gap_with_spin_orbit_eV": 3.63, "least_direct_gap_with_spin_orbit_eV": 3.96}, "structure": {"cell": {"a": 5.561, "c": 18.403}, "sites": [["Pb", "6c", 0, 0, 0.1203], ["Zr", "6c", 0, 0, 0.3367], ["O", "18f", 0.0042, 0.3652, 0.939]], "relaxed_in": "r²SCAN+rVV10", "starting_structure": "a calculated one from the Alexandria database"}, "ground_state": {"method": "r²SCAN+rVV10", "program": "dft", "energy_above_hull_meV_per_atom": 89, "band_gap_eV": 3.24, "band_gap_with_spin_orbit_eV": 3.0, "magnetic_order": "none"}, "notes_on_the_results": {"notes": ["The remaining notes are on the crystal's structure and ground state.", "Another structure of this formula, a measured one (COD 2003071) in space group Pbam, lies 63 meV per atom below the crystal."]}, "run_times": {"this_property": ["HSE06 single point with band energies, 2 runs (10 atoms): 11 s (25 k-points, bands at 2 k-points) and 14 s (36 k-points, bands at 5 k-points) on 16 vCPUs (AMD EPYC).", "HSE06+SOC single point with band energies (10 atoms, 25 k-points, bands at 2 k-points): 69 s on 16 vCPUs (AMD EPYC).", "Together these used 25 vCPU-minutes."]}}